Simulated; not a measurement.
{"material": "amorphous SiO₂/largely crystalline HfO₂ with an oxide layer of 50% Ca and 50% U", "family": "dipole layers between amorphous silica and largely crystalline hafnia", "design": {"dopant": "U", "codopant": "Ca", "share": 50}, "added_cations_1e14_per_cm2": {"Ca": 3.63, "U": 3.63}, "method": "Learned potentials made this structure. NEP89 quenched the two films, and PET-MAD relaxed them, and then, with every mass set to 25 u, melted the middle of the stack at 5000 K, held it at 3200 K for 4.5 ps, cooled it to 1400 K in 9 ps and then to 100 K, and relaxed it. r²SCAN at 500 eV (PAW, Γ point, dipole correction) then relaxed it for up to 12 steps, towards 0.12 eV/Å. Atoms tagged 0 stayed where the potentials put them, and those tagged 2 moved as one body. The undoped stacks' and crystalline oxides' values were calculated beforehand in the DFT code, with the same PAW files. A threshold shift is the vacuum step of a blank, which is the same stack with a layer of HfO₂, less this stack's.", "check_against_measurements": "This method missed its check: for six elements, differences between mean shifts were 0.32 V off, where 0.25 was allowed and predicting no change gives 0.44. That supports a large change's direction, and not its size. The other quantities are unchecked. No measured shift was compared for Ca. No measured shift was compared for U.", "limits": "There is no silicon channel, gate metal or fixed charge, and the layer was put at the interface by hand. The potentials have no explicit long-range electrostatics. PET-MAD's energies favour large dipoles more than r²SCAN's do, so it probably exaggerates differences between layers. The slab's free faces can set its gap. The melt's height is fixed by an assumed volume for each oxide, which the added thickness mostly repeats.", "note": "This is one small glass. Its step scatters from glass to glass by 0.6 to 1.2 V, depending on the layer, so only the mean of many is a prediction. A state's shares are as the DFT code divides it among the atoms, and another division would give other shares.", "zero_of_the_shifts": "The blank only adds HfO₂ to HfO₂, which should shift nothing, yet its vacuum step lies 0.26 ± 0.05 V from that of the stack with no layer, for an unknown cause. So the zero of these shifts is unsure by about that much, and those from the blank were mostly more negative than the measured ones.", "threshold_shift_of_all_cells_V": {"mean": -0.321, "standard_error": 0.074, "cells": 124, "mean_from_the_stack_with_no_layer": -0.041}, "r2SCAN": {"vacuum_step_hafnia_less_silica_eV": -2.019, "slab_gap_eV": 1.416, "highest_filled_state_shares": {"O": 0.91, "Si": 0.05, "Hf": 0.0, "U": 0.03, "Ca": 0.02}, "lowest_empty_state_shares": {"O": 0.12, "Si": 0.0, "Hf": 0.01, "U": 0.87, "Ca": 0.0}, "threshold_shift_V": 0.724, "largest_force_left_eV_per_angstrom": 0.622, "dopants": {"Ca": {"effective_coordination_number": 4.99, "oxygen_bond_angstrom": 2.341, "share_of_its_oxygens_on_Si": 0.39, "share_of_its_oxygens_on_Hf": 0.44}, "U": {"effective_coordination_number": 4.21, "oxygen_bond_angstrom": 2.022, "share_of_its_oxygens_on_Si": 0.1, "share_of_its_oxygens_on_Hf": 0.6}}, "Si_O_Si_bridges": 43, "oxygens_on_one_Si": 10, "O_O_bonds": 0}, "structure_from_the_learned_potentials": {"cell_angstrom": [10.5, 10.5, 30.0], "elements": "O O Si O O O O Si O O O Si O O O Si O Si Si O O O O O O O Si O Si Si O O O Si O O Si O Si O Si O O O O Si O O Si O Si O O O O Si O O Si O O Si Si O O Si Si O Si Si O O O O Hf O O O O O O O O O Hf Hf O Hf Hf O O Hf O Hf O O O Hf O Hf Hf O O O O O O Hf Hf O O O Hf Hf O O Hf O Hf O O Hf O O O Hf O O O O Hf Hf O Hf O O O Hf O O O O Hf Hf O U O U O O Ca U O U O O O O O O O O O Ca O Ca O Ca", "tags": "100010011000011001001011001001101010111110011001111100111000010011110011221211122212221211122112112121212221221112121211222212211112221121112121111111111111111111111111", "positions_angstrom": [[6.316, 8.959, 10.112], [10.329, 9.98, 5.657], [3.38, 1.358, 6.36], [6.757, 5.049, 8.554], [0.903, 9.338, 10.015], [6.169, 8.656, 5.857], [4.841, 9.188, 8.039], [4.28, 4.819, 14.93], [0.955, 4.68, 18.838], [3.032, 5.545, 5.432], [8.821, 7.913, 5.733], [7.364, 7.682, 6.4], [7.902, 3.769, 6.585], [8.459, 7.475, 10.648], [3.294, 2.049, 10.589], [0.332, 0.782, 6.475], [10.494, 8.426, 7.765], [4.27, 2.039, 9.327], [10.331, 9.633, 8.854], [9.469, 2.91, 8.581], [9.377, 3.872, 11.046], [4.723, 3.605, 9.181], [5.698, 5.315, 11.047], [5.354, 0.851, 9.579], [10.488, 4.592, 6.877], [1.016, 7.548, 5.466], [10.34, 3.388, 9.851], [3.54, 8.05, 6.094], [9.413, 3.357, 7.02], [8.584, 7.373, 12.309], [8.284, 1.619, 12.06], [0.295, 0.471, 8.079], [0.68, 2.084, 10.285], [10.304, 8.426, 6.135], [5.232, 5.359, 13.724], [1.853, 0.997, 6.04], [2.141, 9.377, 11.091], [7.072, 6.854, 12.719], [1.862, 3.388, 13.964], [7.422, 4.199, 12.755], [1.892, 1.825, 11.31], [9.912, 2.078, 6.153], [6.963, 6.157, 6.097], [6.951, 3.156, 10.396], [0.833, 4.596, 9.354], [3.625, 4.202, 6.198], [1.872, 6.428, 7.597], [3.447, 3.588, 14.263], [7.742, 8.437, 9.519], [3.607, 9.515, 10.336], [6.031, 4.322, 9.801], [2.107, 8.176, 12.089], [3.558, 1.579, 7.967], [3.666, 2.724, 5.508], [1.71, 2.954, 12.429], [5.004, 9.751, 9.55], [7.61, 0.461, 14.948], [4.324, 0.111, 5.893], [2.386, 6.914, 6.114], [5.187, 4.408, 6.565], [7.48, 7.823, 8.0], [1.269, 2.222, 16.482], [4.714, 9.126, 6.438], [2.556, 3.998, 7.421], [2.887, 8.779, 17.272], [8.037, 3.079, 11.595], [6.314, 5.451, 12.551], [8.22, 10.074, 18.964], [6.7, 4.818, 6.942], [1.29, 4.928, 7.833], [1.081, 7.34, 18.816], [8.792, 9.68, 9.341], [6.388, 5.742, 24.504], [1.138, 8.496, 22.743], [9.79, 8.543, 19.393], [1.13, 5.769, 22.552], [0.955, 7.825, 15.566], [9.78, 1.887, 20.536], [10.243, 2.577, 16.96], [4.642, 8.498, 22.732], [4.641, 0.523, 22.546], [6.388, 0.492, 24.499], [3.171, 5.936, 18.032], [2.886, 5.744, 24.498], [9.891, 9.616, 23.041], [8.136, 1.779, 24.136], [7.861, 7.468, 19.399], [8.137, 7.028, 24.134], [1.118, 0.731, 20.458], [1.168, 2.137, 19.003], [0.962, 4.693, 14.283], [4.638, 1.781, 24.13], [4.637, 3.247, 22.741], [0.99, 9.419, 16.838], [2.88, 4.537, 20.767], [9.888, 8.181, 24.568], [6.721, 9.343, 17.04], [7.995, 0.917, 20.464], [6.386, 8.184, 24.555], [4.558, 5.772, 20.385], [4.638, 7.033, 24.125], [9.463, 2.904, 14.064], [6.386, 2.933, 24.565], [6.4, 5.098, 20.956], [1.134, 3.244, 22.74], [9.885, 5.739, 24.504], [8.144, 8.493, 22.743], [6.438, 8.848, 18.986], [9.883, 4.363, 23.034], [9.885, 2.931, 24.561], [2.854, 7.036, 20.688], [9.887, 4.511, 20.854], [8.245, 5.756, 20.42], [2.884, 4.364, 23.034], [9.646, 8.635, 17.406], [2.891, 8.183, 24.555], [3.024, 8.501, 19.268], [9.891, 0.491, 24.512], [9.858, 3.218, 18.96], [2.269, 3.45, 16.982], [2.885, 2.932, 24.56], [2.891, 9.616, 23.03], [8.143, 0.517, 22.556], [4.639, 5.768, 22.548], [4.994, 7.439, 19.357], [1.136, 1.78, 24.132], [2.892, 0.492, 24.497], [1.327, 2.153, 14.846], [1.022, 9.825, 18.96], [6.426, 9.857, 20.852], [2.853, 3.248, 19.068], [6.388, 4.365, 23.035], [8.134, 3.24, 22.741], [1.135, 7.03, 24.132], [9.906, 9.868, 20.958], [4.624, 9.91, 18.955], [8.135, 5.768, 22.552], [1.125, 5.953, 20.421], [8.163, 2.014, 18.514], [9.929, 7.026, 20.735], [1.133, 0.521, 22.552], [2.845, 9.846, 20.854], [6.394, 9.616, 23.03], [4.618, 0.874, 20.388], [4.952, 4.309, 18.948], [1.674, 5.894, 16.944], [3.173, 5.951, 15.301], [8.102, 0.475, 16.734], [1.822, 0.319, 11.896], [7.712, 3.453, 16.269], [9.451, 0.432, 13.394], [9.055, 4.547, 14.63], [1.937, 0.761, 16.776], [6.397, 3.429, 17.706], [2.898, 1.901, 20.72], [5.167, 4.307, 16.2], [6.307, 1.961, 20.435], [9.944, 10.436, 15.743], [9.591, 6.255, 13.018], [10.402, 5.554, 16.478], [8.963, 8.734, 13.083], [8.175, 4.564, 18.785], [8.103, 5.956, 15.278], [1.432, 6.83, 13.547], [4.235, 1.919, 18.557], [9.111, 8.002, 15.299], [6.192, 1.482, 16.957], [4.197, 0.276, 16.927]]}, "structure_after_r2SCAN": {"cell_angstrom": [10.5, 10.5, 30.0], "elements": "O O Si O O O O Si O O O Si O O O Si O Si Si O O O O O O O Si O Si Si O O O Si O O Si O Si O Si O O O O Si O O Si O Si O O O O Si O O Si O O Si Si O O Si Si O Si Si O O O O Hf O O O O O O O O O Hf Hf O Hf Hf O O Hf O Hf O O O Hf O Hf Hf O O O O O O Hf Hf O O O Hf Hf O O Hf O Hf O O Hf O O O Hf O O O O Hf Hf O Hf O O O Hf O O O O Hf Hf O U O U O O Ca U O U O O O O O O O O O Ca O Ca O Ca", "tags": "100010011000011001001011001001101010111110011001111100111000010011110011221211122212221211122112112121212221221112121211222212211112221121112121111111111111111111111111", "positions_angstrom": [[6.322, 8.962, 10.112], [10.329, 9.98, 5.657], [3.38, 1.358, 6.36], [6.757, 5.049, 8.554], [0.905, 9.34, 10.024], [6.169, 8.656, 5.857], [4.841, 9.188, 8.039], [4.303, 4.755, 14.839], [0.967, 4.475, 18.766], [3.032, 5.545, 5.432], [8.821, 7.913, 5.733], [7.364, 7.682, 6.4], [7.902, 3.769, 6.585], [8.455, 7.384, 10.518], [3.308, 2.059, 10.594], [0.332, 0.782, 6.475], [10.494, 8.426, 7.765], [4.278, 2.039, 9.318], [10.331, 9.633, 8.854], [9.469, 2.91, 8.581], [9.401, 3.867, 11.053], [4.723, 3.605, 9.181], [5.716, 5.334, 11.043], [5.369, 0.858, 9.575], [10.488, 4.592, 6.877], [1.016, 7.548, 5.466], [10.345, 3.396, 9.834], [3.54, 8.05, 6.094], [9.413, 3.357, 7.02], [8.649, 7.392, 12.152], [8.301, 1.671, 12.172], [0.295, 0.471, 8.079], [0.682, 2.077, 10.232], [10.304, 8.426, 6.135], [5.295, 5.39, 13.717], [1.853, 0.997, 6.04], [2.147, 9.423, 11.085], [7.148, 6.897, 12.676], [1.854, 3.36, 13.899], [7.477, 4.258, 12.757], [1.886, 1.862, 11.265], [9.912, 2.078, 6.153], [6.963, 6.157, 6.097], [6.957, 3.164, 10.429], [0.841, 4.607, 9.363], [3.625, 4.202, 6.198], [1.872, 6.428, 7.597], [3.449, 3.59, 14.089], [7.737, 8.44, 9.486], [3.61, 9.558, 10.337], [6.038, 4.32, 9.799], [2.148, 8.266, 12.138], [3.558, 1.579, 7.967], [3.666, 2.724, 5.508], [1.628, 3.02, 12.35], [5.014, 9.759, 9.542], [7.916, -0.298, 14.981], [4.324, 0.111, 5.893], [2.386, 6.914, 6.114], [5.187, 4.408, 6.565], [7.48, 7.823, 8.0], [1.324, 1.973, 16.329], [4.714, 9.126, 6.438], [2.556, 3.998, 7.421], [3.0, 8.608, 17.145], [8.057, 3.098, 11.614], [6.368, 5.5, 12.524], [8.269, 9.876, 18.949], [6.7, 4.818, 6.942], [1.29, 4.928, 7.833], [1.037, 7.172, 18.564], [8.794, 9.683, 9.353], [6.437, 5.658, 24.393], [1.187, 8.412, 22.632], [9.826, 8.424, 19.263], [1.179, 5.685, 22.441], [0.938, 7.505, 15.57], [9.846, 1.765, 20.363], [10.278, 2.132, 16.887], [4.691, 8.414, 22.62], [4.69, 0.439, 22.435], [6.438, 0.408, 24.388], [3.095, 5.573, 18.038], [2.935, 5.66, 24.386], [9.94, 9.532, 22.93], [8.185, 1.695, 24.025], [7.914, 7.293, 19.218], [8.186, 6.944, 24.022], [1.219, 0.611, 20.326], [1.298, 1.988, 18.877], [0.98, 4.664, 14.319], [4.687, 1.697, 24.019], [4.686, 3.163, 22.63], [1.099, 9.285, 16.676], [2.927, 4.435, 20.641], [9.937, 8.097, 24.457], [6.628, 9.378, 17.098], [8.082, 0.783, 20.379], [6.435, 8.1, 24.444], [4.579, 5.676, 20.276], [4.687, 6.949, 24.014], [9.407, 2.95, 14.216], [6.435, 2.849, 24.454], [6.428, 5.026, 20.86], [1.183, 3.16, 22.629], [9.934, 5.655, 24.393], [8.193, 8.409, 22.632], [6.463, 8.701, 18.967], [9.932, 4.279, 22.922], [9.934, 2.847, 24.45], [2.84, 6.955, 20.518], [9.957, 4.416, 20.78], [8.287, 5.594, 20.302], [2.934, 4.28, 22.922], [9.603, 8.797, 17.221], [2.94, 8.099, 24.443], [3.062, 8.435, 19.143], [9.94, 0.407, 24.401], [9.926, 3.049, 18.781], [2.211, 3.297, 16.823], [2.934, 2.848, 24.449], [2.94, 9.532, 22.918], [8.193, 0.433, 22.444], [4.688, 5.684, 22.437], [4.996, 7.337, 19.246], [1.185, 1.696, 24.021], [2.942, 0.408, 24.386], [1.351, 2.052, 14.695], [1.115, 9.671, 18.821], [6.458, 9.75, 20.766], [2.926, 3.199, 18.867], [6.437, 4.281, 22.924], [8.184, 3.156, 22.63], [1.184, 6.946, 24.021], [9.993, 9.746, 20.825], [4.64, 9.845, 18.881], [8.184, 5.684, 22.44], [1.144, 5.815, 20.293], [8.211, 1.709, 18.304], [9.973, 6.923, 20.594], [1.182, 0.437, 22.44], [2.885, 9.77, 20.76], [6.444, 9.532, 22.919], [4.717, 0.791, 20.304], [5.07, 4.281, 18.822], [1.626, 5.722, 16.811], [3.218, 5.884, 15.283], [8.286, 0.235, 16.73], [1.786, 0.367, 11.884], [7.699, 3.725, 16.305], [9.748, 0.451, 13.196], [9.062, 4.648, 14.644], [2.154, 0.602, 16.626], [6.323, 3.206, 17.574], [3.045, 1.828, 20.503], [5.104, 4.107, 16.087], [6.411, 1.85, 20.297], [10.362, 10.283, 15.418], [9.664, 6.338, 12.939], [10.301, 5.162, 16.563], [9.066, 8.818, 12.756], [8.203, 4.246, 18.82], [8.227, 6.142, 15.236], [1.499, 6.726, 13.398], [4.486, 1.932, 18.29], [9.18, 8.18, 14.926], [6.437, 1.433, 16.5], [4.452, 0.063, 16.75]]}, "run_times": ["melt and quench of 2 cells with the learned potential PET-MAD, 64 runs (168 atoms): 3,967 to 7,503 s each on 4 vCPUs (AMD EPYC).", "r²SCAN relaxation, 128 runs (168 atoms): 435 to 2,648 s each on 16 vCPUs (AMD EPYC, Intel Xeon).", "HSE06 single point, 4 runs (168 atoms): 721 to 2,052 s each on 16 vCPUs (AMD EPYC, Intel Xeon)."]}